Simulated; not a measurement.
{"formula": "Ag8AuTe6", "space_group": "R-3", "property": "Mössbauer parameters", "of": {"nucleus": "197Au"}, "method": {"name": "r²SCAN+rVV10", "program": "dft", "known_error": "Those of linear gold(I) were 11 to 38% too small, and those of square-planar gold(III) up to 1.9 mm/s off, most of all where the measured one is near zero."}, "notes": ["Spin–orbit coupling is left out, which can move the gradients at and beside Au and Te. In our tests it moved some heavy elements' by next to nothing, and Bi's in Bi₂Se₃ by over half."], "values": {"sites": {"Au": {"isomer_shift_mm_per_s": null, "quadrupole_splitting_mm_per_s": 0.34, "Vzz_1e21_V_per_m2": 3.17, "asymmetry": 0, "Vzz_axis": "along c"}}}, "structure": {"cell": {"a": 7.378, "c": 22.991}, "sites": [["Ag", "6c", 0, 0, 0.4289], ["Ag", "18f", 0.0364, 0.261, 0.1441], ["Au", "3a", 0, 0, 0], ["Te", "18f", 0.0192, 0.6454, 0.3992]], "relaxed_in": "r²SCAN+rVV10", "starting_structure": "a calculated one from the Alexandria database"}, "ground_state": {"method": "r²SCAN+rVV10", "program": "dft", "energy_above_hull_meV_per_atom": 74, "magnetic_order": "none"}, "notes_on_the_results": {"notes": ["The parameters are for atoms at rest. Velocities are for the γ ray of 77.3 keV. The splitting has the sign of eQVzz, for the ground level's tabulated quadrupole moment Q of +547 mb (Stone, IAEA, INDC(NDS)-0833, 2021).", "At Au the isomer shift comes out as +0.09 mm/s.", "By Löwdin's projections in the DFT code, Au's d orbitals hold 9.61 electrons, and dxy + dx²−y² − (dxz + dyz)/2 − dz² is −0.03, with z along the axis of Vzz. These counts move charge from anions to cations, so they compare only between sites with like neighbours, and to about 0.03 electron. A positive imbalance makes Vzz more positive, but uneven p orbitals, which aren't counted, often outweigh it.", "The isomer shift is against a source in Pt, from the density at the nucleus by a straight line that is fitted to the measured shifts of 12 sites. It misses those by nearly a fifth of their range, so the shift isn't given as a value."]}, "run_times": {"this_property": ["r²SCAN+rVV10 single point with electric field gradients (15 atoms, 648 k-points): 83 s on 16 vCPUs (Intel Xeon).", "r²SCAN+rVV10 single point with electric field gradients on a coarser k-mesh as a check (15 atoms, 245 k-points): 46 s on 4 vCPUs (Intel Xeon).", "r²SCAN+rVV10 single point (15 atoms, 245 k-points): 37 s on 16 vCPUs (Intel Xeon).", "Together these used 35 vCPU-minutes."]}}